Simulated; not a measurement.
{"formula": "Cs5Br2Cl3", "space_group": "C2/m", "property": "effective masses", "method": {"name": "r²SCAN+rVV10 without spin–orbit coupling or phonons, as the bare bands' conductivity masses, averaged over each edge's carriers at 300 K", "program": "The DFT code and BoltzTraP2 26.3.1", "known_error": "We have no test on bands as narrow as its holes', whose masses depend strongly on the functional, and whose real carriers often hop as small polarons, while in our tests the electrons' masses of 12 semiconductors were 8% off HSE06's."}, "notes": ["A carrier's mass is the harmonic mean over directions.", "The distance to the next band is the least at one k-point, among the states within 0.1 eV of the edge.", "The remaining notes are on the crystal's structure and ground state.", "The gap of a halide in r²SCAN+rVV10 is typically 25 to 35% too narrow, by our tests."], "caution": "Some of these results are doubtful; see the notes after them.", "values": {"electron_mass_mₑ": 0.43, "electron_masses_by_direction_mₑ": {"along b": 0.4, "at 9° from the normal to the ab plane": 0.43, "at 9° from a": 0.47}, "electron_density_of_states_mass_mₑ": 0.42, "effective_density_of_conduction_states_at_300_K_per_cm3": 6.9e+18, "conduction_bottom_at": "Γ", "distance_to_the_next_conduction_band_eV": 0.92, "hole_mass_mₑ": 9.6, "hole_masses_by_direction_mₑ": {"along b": 4.2, "at 7° from a": 18, "at 7° from the normal to the ab plane": "over 50"}, "hole_density_of_states_mass_mₑ": 12, "effective_density_of_valence_states_at_300_K_per_cm3": 1.1e+21, "valence_top_at": "Γ", "distance_to_the_next_valence_band_eV": 0.0}, "structure": {"cell": {"a": 17.973, "b": 4.757, "c": 12.779, "beta": 126.7}, "sites": [["Cs", "2a", 0, 0, 0], ["Cs", "4i", 0.0965, 0, 0.4153], ["Cs", "4i", 0.2905, 0, 0.196], ["Br", "4i", 0.333, 0, 0.7323], ["Cl", "2d", 0, 0.5, 0.5], ["Cl", "4i", 0.1142, 0, 0.8716]], "relaxed_in": "r²SCAN+rVV10", "starting_structure": "a calculated one from the Alexandria database"}, "ground_state": {"method": "r²SCAN+rVV10", "program": "dft", "energy_above_hull_meV_per_atom": 74, "magnetic_order": "none"}, "notes_on_the_results": {"notes": ["A check of the slopes at some points suggests that the interpolation makes the holes about 12% too heavy."]}, "run_times": {"this_property": ["r²SCAN+rVV10 single point with band energies, 5 runs (10 atoms, 24 k-points): from 9 s (bands at 40 k-points) to 22 s (bands at 228 k-points) on 16 vCPUs, summing to 76 s.", "BoltzTraP2, band interpolation and Boltzmann transport (10 atoms, 13 bands, 453 irreducible k-points): 6 s on 4 vCPUs (Intel Xeon).", "Together these used 21 vCPU-minutes."]}}